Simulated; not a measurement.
{"formula": "MgIrF6", "space_group": "P312", "property": "magnetic ground state among collinear orders", "method": {"name": "r²SCAN", "program": "The DFT code, and the DFT code for spin–orbit coupling, in r²SCAN's locally collinear form", "known_error": "On insulators without a U in our tests, it told rightly whether a magnet has a net moment or is an antiferromagnet in 124 of 135, missed measured ordered moments by 0.4 μB on average, and gave an order to 9 of 22 that really have none. Its competing phases and elements may have used one too. Put on one zero, their energies agreed within 0.13 meV per atom in nine of ten, but about one magnetic run in fifty ended in another state."}, "notes": ["The moments are spins alone, and a site's is that within a sphere whose radius is about 0.4 of its atom's shortest bond. That holds only a third to three quarters of a 4d or 5d ion's spin.", "The values with spin–orbit coupling rest on a further run, with no atom moved and the spins started along c. All the others leave it out.", "The magnetic orders were compared without spin–orbit coupling, which is strong on Ir, and can change which is lowest."], "caution": "Some of these results are doubtful; see the notes after them.", "values": {"magnetic_order": "antiferromagnetic", "kind_of_order_is_decided_in_this_method": true, "net_moment_μB_per_formula_unit": 0.0, "site_moments_μB": {"Ir": [0.51, -0.51], "F": [0.04, -0.04]}, "with_spin_orbit": {"sizes_of_spin_moments_μB": {"Ir": 0.07}}, "without_it_on_the_same_k_points": {"sizes_of_spin_moments_μB": {"Ir": 0.52}}, "list_of_orders": [{"order": "the ground state's order (spins opposed in all of the Ir–Ir pairs at 4.65 Å and none at 4.85 Å)", "energy_meV_per_magnetic_atom": -4.5}, {"order": "spins opposed in all of the Ir–Ir pairs at 4.65 Å and 2/3 at 4.85 Å", "energy_meV_per_magnetic_atom": -4.3}, {"order": "spins opposed in half of the Ir–Ir pairs at 4.65 Å and 2/3 at 4.85 Å", "energy_meV_per_magnetic_atom": -2.1}, {"order": "parallel spins", "energy_meV_per_magnetic_atom": 0}]}, "structure": {"cell": {"a": 4.845, "c": 4.651}, "sites": [["Mg", "1a", 0, 0, 0], ["Ir", "1d", "1/3", "2/3", 0.5], ["F", "6l", 0.0136, 0.3413, 0.2513]], "relaxed_in": "r²SCAN", "starting_structure": "a calculated one from the Alexandria database"}, "ground_state": {"method": "r²SCAN", "program": "The DFT code, and the DFT code for spin–orbit coupling, in r²SCAN's locally collinear form", "energy_above_hull_meV_per_atom": 15}, "notes_on_the_results": {"notes": ["By their coarse meshes of k-points, the list's energies can be several meV off.", "The crystal lies 15 meV per atom above another structure of this formula, one built by analogy with a form of MgRhF₆, in space group R-3.", "Spins are opposed in all of the Ir–Ir pairs at 4.65 Å and in none at 4.85 Å. The spins form alternating (001) layers, 4.7 Å apart.", "This is the lowest state found from seven collinear starts. The list's distances and energies, per Ir, are from rougher runs with fewer k-points, on the structure relaxed from parallel spins. With the full k-points, and relaxed only where that promised a gain, this state lies 4.4 meV per Ir below parallel spins. Relaxing this order promised next to no gain, so its structure is the one to which the parallel start relaxed. The list leaves out further states, from +0.3 up.", "Without a U, the gap in r²SCAN of a compound with moments on an open d shell can be several times too narrow.", "The two runs' gaps are 0.77 eV with the coupling and 0.59 eV without it, and the gap that is given adds that change to the ground state's own.", "With spin–orbit coupling, Ir's spin density can point many ways within each atom, and r²SCAN has no unique form for that. The run with it takes the locally collinear form, which follows the spin's direction at each point. The gap and Ir's spin can depend strongly on that choice, and on the code. The projected form, which is the DFT code's default and takes only the spin along one axis, tends to give narrower gaps, and the multicollinear form wider ones. None is known to be the most accurate.", "The integral of the spin density's size, whatever its direction, is 1.08 μB per formula unit with the coupling and 1.07 without it."]}}